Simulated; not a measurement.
{"formula": "GaS", "space_group": "P6_3/mmc", "property": "point defect", "of": {"defect": "O on S's site"}, "method": {"name": "r²SCAN+rVV10 supercell at one k-point, searched from several starting structures in PBEsol, corrected for its size, and set against HSE06's band edges", "program": "VASP 6.6.1, with our DFT code for the band edges and the permittivity, and pydefect 0.10.1 for the correction", "known_error": "This sort of defect wasn't checked systematically, but donors' levels deeper than 0.1 eV were 0.4 eV from measured ones on average, and anion vacancies' 0.6 eV; formation energies were 0.5 eV off for Schottky and Frenkel pairs, nearly all in halides, and a like calculation of neutral oxygen vacancies was 0.8 eV off."}, "notes": ["Charges from +2 to −2 were calculated, in a supercell of 56 atoms whose images lie 9.5 Å apart. There, at one mean-value k-point, away from Γ, VASP relaxed 15 defect structures with PBEsol, and then, with r²SCAN+rVV10, the best at each charge that the defect held. A relaxation stops, often at its first step in the second functional, once it is predicted to gain under 4 meV more in the first or 8 meV in the second, and that gain is counted. One that runs out of steps may have up to 50 meV left. The size correction (after Kumagai and Oba) uses a static permittivity of 5.3 to 9.4 by axis.", "O₂ is taken as no richer than at 1000 K and 1 bar, and all else is at 0 K.", "The remaining notes are on the crystal's structure and ground state.", "The gap in r²SCAN+rVV10 is typically 20 to 30% too narrow, by our tests."], "caution": "Some of these results are doubtful; see the notes after them.", "values": {"host_band_gap_eV": 2.33, "stable_charges": [0], "transition_levels": [], "formation_energy_with_fermi_level_at_valence_band_top_eV": {"+1": 1.25, "0": 0.7, "-1": 3.26, "-2": 5.86}, "formation_energy_with_fermi_level_in_mid_gap_eV": 0.7, "growth_for_these_energies": {"favours_the_defect": "most", "chemical_potentials_from_elements_at_0_K_eV": {"O": -3.59, "S": -1.55}, "in_equilibrium_with": ["solid GaO from our own calculations"]}}, "structure": {"cell": {"a": 3.579, "c": 15.566}, "sites": [["Ga", "4f", "1/3", "2/3", 0.1717], ["S", "4f", "1/3", "2/3", 0.6029]], "relaxed_in": "r²SCAN+rVV10", "starting_structure": "a measured one from the Crystallography Open Database"}, "ground_state": {"method": "r²SCAN+rVV10", "program": "our DFT code", "energy_above_hull_meV_per_atom": 0, "magnetic_order": "none"}, "notes_on_the_results": {"notes": ["Aligned by the mean electrostatic potential, HSE06's valence-band top lies 0.29 eV below r²SCAN+rVV10's, and its conduction-band bottom 0.17 eV above r²SCAN+rVV10's, whose gap is 1.87 eV with the supercell's settings. Unless it is said below, a deep level stays put while those edges move, so its depth changes by that edge's shift.", "The defect is neutral at every Fermi level, with no level in the gap. No negative state was found to be stable in the gap (though the crossing (0/−1) lies only 0.23 eV inside the conduction band).", "At a charge of 0, it has 3 Ga at 1.97 Å, where S had 3 Ga at 2.33 Å, and lies 0.5 Å off the site.", "With the Fermi level at the valence-band top, the formation energy is 4.75 eV at a charge of +2. By these runs that charge is never stable, and in a larger cell the defect may not keep it.", "At a charge of +1, −1 and −2, where it isn't stable, the last carriers may be the band's own, which only so small a cell holds near the defect. An electron that might trap itself beside it wasn't sought. Only the nearest neighbours are listed, so longer bonds may be left out."]}, "run_times": {"this_property": ["Our DFT code, r²SCAN single point, 2 runs (8 atoms): 5 s (98 k-points) and 7 s (363 k-points) on 4 vCPUs (AMD EPYC).", "Our DFT code, r²SCAN single point with band energies, 3 runs (8 atoms): from 6 s (98 k-points, bands at 8 k-points) to 8 s (98 k-points, bands at 53 k-points) on 4 vCPUs (AMD EPYC), summing to 21 s.", "Our DFT code, HSE06 single point with band energies (8 atoms, 98 k-points, bands at 2 k-points): 27 s on 16 vCPUs (AMD EPYC).", "Our DFT code, r²SCAN DFPT Γ-point phonons, permittivity and Born charges with their ground state (8 atoms, 128 k-points, further k-points of its own for the field's response): 23 s on 16 vCPUs (AMD EPYC).", "pydefect, finite-size charge corrections, 16 runs: 2 to 3 s each on 4 vCPUs (AMD EPYC), summing to 35 s.", "Its runs, timed or not, include those on the perfect crystal, and any on an element, but not those behind its hull of competing phases."]}}